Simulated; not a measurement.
{"formula": "NaNiFeF6", "space_group": "P-31c", "property": "altermagnetism and spin splitting", "method": {"name": "r²SCAN+U (U = 2.4 eV on Ni and 2.5 eV on Fe)", "program": "dft", "known_error": "Its classing of a given order agreed with a second analysis for all 137 antiferromagnets in our tests, so it is as sure as the calculated order and structure."}, "notes": ["These values belong to the calculated collinear order, which may well not be the real one, and another order would have others.", "In the calculated order, spins are parallel out to 3.01 Å, and opposed in all of the Fe–Ni pairs at 4.84 Å and in none of the Fe–Fe pairs at 5.21 Å. The real crystal's pattern can be another.", "The remaining notes are on the crystal's structure and ground state.", "In our tests on five chlorides and bromides, the gap in r²SCAN with a U was up to 1.5 eV too narrow. We have tested no fluoride, whose gap may be several eV too narrow.", "r²SCAN+U can choose the wrong magnetic order, or give one to a crystal that really has none."], "caution": "The crystal's structure or ground state is in some doubt; see the notes after the results.", "structure": {"cell": {"a": 5.208, "c": 9.674}, "sites": [["Na", "2b", 0, 0, 0], ["Ni", "2c", "1/3", "2/3", 0.25], ["Fe", "2d", "2/3", "1/3", 0.25], ["F", "12i", 0.0092, 0.365, 0.6403]], "relaxed_in": "r²SCAN+U (U = 2.4 eV on Ni and 2.5 eV on Fe)", "starting_structure": "a calculated one from the Alexandria database"}, "values": {"is_altermagnet": false, "largest_spin_moment_within_a_sphere_μB": 4.1}, "ground_state": {"method": "r²SCAN+U", "program": "dft", "energy_above_hull_meV_per_atom": 14, "magnetic_order": "antiferromagnetic", "kind_of_order_is_decided_in_this_method": false}, "notes_on_the_results": {"notes": ["It isn't an altermagnet, since an inversion takes one spin's atoms to the other's, which makes the two spins' bands the same at every k-point. None of the orders that were searched is one.", "The remaining notes are on the crystal's structure and ground state.", "The magnetic order is undecided, since the lowest states are too close to rank with confidence."]}}